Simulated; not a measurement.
{"formula": "Sc3Rh2PdGa3", "space_group": "P-62m", "property": "optical response and colour of a metal", "method": {"name": "r²SCAN", "program": "dft", "known_error": "In our tests on 21 metals, its reflectance near 633 nm missed the measured one by 4 percentage points in the median, but by 19 to 28 in copper, TiN and AuAl₂, and in an earlier test by 38 in VN."}, "notes": ["The spectrum is that of independent particles, without local fields or spin–orbit coupling. The free electrons' damping isn't calculated, but taken as 0.1 eV. The transitions between bands are smeared by 0.1 eV, and their lifetimes, which would smooth peaks and dips, are left out.", "A reflectance is a flat surface's at normal incidence, and the colour is that of its mirror reflection in daylight. They and ε are means over polarisations. The film is free-standing and has that mean ε, and the sunlight is AM1.5G. The sphere is far smaller than the wavelength, and a value for a range is a mean over photon energy. The dip is the lowest clear local minimum from 390 to 750 nm, and its place is only rough.", "The lowest plasmon is taken as the first energy at which ε₁ rises through zero with an ε₂ under 2, or under 5 if that zero is sharp. The strongest peak of energy loss can lie far higher. Over 8 eV ε₁ often grazes zero, so the plasmon can be many eV wide, and another zero could have counted. Its energy hasn't been tested against measurement."], "structure": {"cell": {"a": 7.143, "c": 3.435}, "sites": [["Sc", "3f", 0.4028, 0, 0], ["Rh", "2d", "1/3", "2/3", 0.5], ["Pd", "1a", 0, 0, 0], ["Ga", "3g", 0.7288, 0, 0.5]], "relaxed_in": "r²SCAN", "starting_structure": "a calculated one from the Open Quantum Materials Database"}, "values": {"unscreened_plasma_energy_of_free_electrons_eV": 3.72, "least_unscreened_plasma_energy_over_polarisations_eV": 3.53, "polarisation_of_plasmon_and_onset": "along c", "lowest_plasmon_eV": 12.42, "interband_onset_eV": null, "reflectance_percent": {"450 nm": 51, "550 nm": 52, "633 nm": 49, "650 nm": 49}, "permittivity_at_633_nm": {"ε1": 2.5, "ε2": 17}, "dip_in_reflectance": {"wavelength_nm": 480, "reflectance_percent": 48}, "interband_ε2": {"0.5 eV": 85, "0.75 eV": 58, "1 eV": 34, "1.25 eV": 26, "1.5 eV": 20, "2 eV": 17, "3 eV": 14, "5 eV": 7.5}, "colour_CIELAB": {"L*": 77, "a*": -2, "b*": 1, "C*": 2}, "sunlight_absorbed_by_an_opaque_piece_percent": 41, "daylight_through_a_10_nm_film_percent": 25, "width_of_hyperbolic_range_eV": 0.0, "absorption_of_a_small_sphere_in_water_um2_per_um3": {"400 to 700 nm": 16, "700 to 1350 nm": 6.2}, "mean_interband_ε2_from_800_to_2500_nm": 41}, "ground_state": {"method": "r²SCAN", "program": "dft", "energy_above_hull_meV_per_atom": 33, "magnetic_order": "none"}, "notes_on_the_results": {"notes": ["The free electrons' plasma energy is 3.72 eV (3.5 across c and 4.1 along c). The plasmon is given for light polarised along c, where the crystal conducts best. That polarisation's ε₁ first rises through zero at 1.98 eV, but with an ε₂ of 13 that is too damped to count as a plasmon. The lowest zero that is sharp, or has little loss, is the plasmon at 12.42 eV.", "Up to 8 eV, the mean ε₂ of the transitions between bands has a local peak of 19 at 2.1 eV. For light polarised along c, the ε₂ of the transitions between bands is already over 1 at 0.3 eV, the lowest energy that is looked at, so no onset is given. A clear window, in which it stays under 1 just above the plasmon, is looked for only where the plasmon lies under 5 eV.", "At 633 nm, by axis, ε is 3.9 + 19i across c and −0.18 + 13i along c. Depending on the polarisation, it reflects 50% across c and 46% along c, a contrast of 4 points.", "The absorption of a small sphere of it in water has no strong, clear peak between 0.5 and 5 eV, but rises to 70 μm² per μm³ by 5 eV. The sphere's plasmon needs ε₁ near −3.5 and a small ε₂.", "From 3.02 eV to 3.46 eV, ε₁ is negative for one polarisation and positive for another, and that is the widest of several such stretches. But to count as hyperbolic it has to be larger in size than ε₂ in both, and no such range is 0.05 eV wide. Within that stretch it comes nearest at 3.24 eV, where ε is −2.5 + 13i across c and 2.3 + 13i along c."]}, "run_times": {"this_property": ["r²SCAN single point with independent-particle optics (9 atoms, 468 k-points, 139 bands, k·p interpolation between the k-points): 72 s on 4 vCPUs (AMD EPYC)."]}}